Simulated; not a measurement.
{"formula": "Ca4Ta6O19", "space_group": "I23", "property": "spin–orbit splittings at the band edges", "method": {"name": "r²SCAN with spin–orbit coupling", "program": "dft", "known_error": "In our tests on 11 semiconductors with no atom heavier than tellurium, r²SCAN's split-off energies were typically 5% under the measured ones (in Carrier and Wei, arXiv:cond-mat/0403409), while its gaps are usually too narrow, and its spin splittings have had only one test against measurement (Sakano et al., arXiv:1205.3005)."}, "notes": ["The bands, and so the gap, were made self-consistent with spin–orbit coupling, with no atom moved.", "The remaining notes are on the crystal's structure and ground state.", "In a wide-gap oxide of Ti, V, Nb, Ta, Mo or W, the gap in r²SCAN is typically 0 to 15% below the measured edge of absorption, by our tests."], "values": {"r²SCAN_gap_without_the_coupling_eV": 3.3, "r²SCAN_gap_with_the_coupling_eV": 3.31, "valence_top_at": "Γ", "conduction_bottom_at": "Γ", "valence_spin_splitting_meV": 0, "valence_spin_splitting_coefficient_α_eV_Å": "under 0.05", "conduction_spin_splitting_meV": 0, "conduction_spin_splitting_coefficient_α_eV_Å": "under 0.05"}, "structure": {"cell": {"a": 9.258}, "sites": [["Ca", "8c", 0.1408, 0.1408, 0.1408], ["Ta", "12e", 0.167, 0.5, 0], ["O", "2a", 0, 0, 0], ["O", "12d", 0.3621, 0, 0], ["O", "24f", 0.0239, 0.2866, 0.3278]], "relaxed_in": "r²SCAN", "starting_structure": "a calculated one from the Alexandria database"}, "ground_state": {"method": "r²SCAN", "program": "dft", "energy_above_hull_meV_per_atom": 117, "magnetic_order": "none"}, "notes_on_the_results": {"notes": ["Without the coupling, neither edge is a threefold level that lies clear of the other bands, so no split-off energy is given.", "Spins at the valence edge: the band's two branches lie within 1 meV of each other. Near Γ they have no splitting that is linear in k, or one with a coefficient under 0.05 eV Å. The fit gives about 0.009, which is too small to be resolved here.", "Spins at the conduction edge: the band's two branches lie within 1 meV of each other. Near Γ they have no splitting that is linear in k, or one with a coefficient under 0.05 eV Å. The fit gives about 0.014, which is too small to be resolved here."]}, "run_times": {"this_property": ["r²SCAN+SOC single point with band energies (29 atoms, 3×3×3 k-mesh, with a search for the band edges over many further k-points): 70 s on 16 vCPUs (AMD EPYC)."]}}